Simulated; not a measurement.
{"formula": "La3Te4", "space_group": "I-43d", "property": "surface energy and work function", "of": {"face": "(1 1 0)", "terminations": ["half a plane of La, with Te at 0.68 Å beneath it as cut", "half a plane of La, with Te at 0.68 Å beneath it as cut"]}, "method": {"name": "r²SCAN+rVV10 on a slab", "program": "dft", "known_error": "In our r²SCAN tests, work functions were 0.2 eV too low on average and up to 0.7 (37 faces of 16 crystals), and five elements' mean surface energies within 21% of measurement; compounds' are untested."}, "notes": ["The surface stress is rough: in our test on one face of a metal, it went from 0.8 to 1.9 N/m with the mesh and the thickness.", "The cut leaves half of one plane on each side, and a face that ends in a whole plane can have very different values.", "The cut breaks 18.2 La–Te (3.26 to 3.43 Å) bonds per nm², for the two new faces together.", "The slab's two sides end in the same planes, but their atoms may lie differently, so its energy and stress are their means, and any pair of numbers has one for each.", "The slab is bare and stoichiometric. A learned potential (PET-OMat) chose its cut and starting positions, from which r²SCAN+rVV10 relaxed it, with its middle held. A reconstruction may have been missed, and no other thickness was tried.", "The values leave out spin–orbit coupling."], "structure": {"cell": {"a": 9.657}, "sites": [["La", "12a", 0.375, 0, 0.25], ["Te", "16c", 0.0755, 0.0755, 0.0755]], "relaxed_in": "r²SCAN+rVV10", "starting_structure": "a measured one from the Crystallography Open Database", "slab": {"atoms": 56, "thickness_A": 13.7, "surface_cell": {"a": 8.36, "b": 16.01, "gamma": 100.0}}}, "values": {"mean_surface_energy_J_per_m2": 0.76, "work_function_eV": [2.89, 2.92], "mean_tensile_surface_stress_averaged_over_directions_N_per_m": 0.0, "outer_atoms_move_out_from_slab_middle_A": [{"La": -0.53}, {"La": -0.61}]}, "ground_state": {"method": "r²SCAN+rVV10", "program": "dft", "energy_above_hull_meV_per_atom": 1, "magnetic_order": "none"}, "notes_on_the_results": {"notes": ["Another cut of this face gives 0.76 J/m², as the mean of its two sides.", "Another cut of this face gives 0.79 J/m²."]}, "run_times": {"this_property": ["The learned potential PET-OMat, first guess at the structure, which DFT may not use (14 atoms): 8 s on 4 vCPUs (AMD EPYC).", "The learned potential PET-OMat, screening and relaxations of candidate slabs, 3 runs (at most 112 atoms): from 69 s (1 face) to 4.6 min (9 faces) on 16 vCPUs (AMD EPYC), summing to 7.9 min.", "r²SCAN+rVV10 relaxation in a fixed cell, 8 runs (cell with vacuum): from 78 s (28 atoms, 25 k-points, 5 steps) to 5.0 min (56 atoms, 15 k-points, 6 steps) on 16 vCPUs (AMD EPYC), summing to 20 min.", "r²SCAN+rVV10 single point, 12 runs: from 57 s (14 atoms, 504 k-points) to 4.4 min (28 atoms, 280 k-points) on 16 vCPUs (AMD EPYC), summing to 27 min.", "Together these used 15 vCPU-hours.", "These runs were for 8 cuts of its faces together."]}}